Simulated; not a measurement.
{"formula": "BaNd2PtO5", "space_group": "P4/mbm", "property": "electric field gradients and quadrupole couplings", "method": {"name": "r²SCAN", "program": "our DFT code", "known_error": "In our tests on 74 crystals, 83 quadrupole couplings of various elements lay typically 10% from the measured ones, and within 25% four times in five, though small ones can be far off."}, "notes": ["The gradients are for atoms at rest. Vzz is the tensor's principal value of largest size. A coupling is the size of eQVzz/h, for the isotope's tabulated quadrupole moment Q (Stone, IAEA, INDC(NDS)-0833, 2021). A site's number counts its element's sites in the structure's order.", "Spin–orbit coupling is left out, which can move the gradients at and beside Pt. In our tests it moved some heavy elements' by next to nothing, and Bi's in Bi₂Se₃ by over half.", "Any hyperfine field from the 4f moments of Nd is left out.", "The remaining notes are on the crystal's structure and ground state.", "Nd is calculated as trivalent, with its 4f electrons held in the core, so their moment and levels are left out. Its PAW file is pslibrary's, regenerated with an added f projector that was set by agreement with VASP.", "The gap in r²SCAN is usually too narrow, but the 4f levels that are left out, above all Pr's and Tb's, can really lie inside a wide gap, and make the real one narrower still.", "With spin–orbit coupling a gap in r²SCAN is usually too narrow, so it needn't be nearer the real one than the gap without.", "The ground state's values with spin–orbit coupling are our DFT code's without it, plus the changes that VASP finds in r²SCAN, since our DFT code can't add it with our PAW files that hold 4f electrons in the core."], "caution": "The crystal's structure or ground state is in some doubt; see the notes after the results.", "structure": {"cell": {"a": 6.781, "c": 5.937}, "sites": [["Ba", "2a", 0, 0, 0], ["Nd", "4h", 0.1732, 0.6732, 0.5], ["Pt", "2d", 0, 0.5, 0], ["O", "2b", 0, 0, 0.5], ["O", "8k", 0.3603, 0.8603, 0.2525]], "relaxed_in": "r²SCAN", "starting_structure": "a measured one from the Crystallography Open Database"}, "values": {"sites": {"Ba": {"Vzz_1e21_V_per_m2": -5.2, "asymmetry": 0.0, "isotope": "137Ba", "quadrupole_coupling_size_MHz": 29.7, "highest_NQR_line_MHz": 14.8}, "Nd": {"Vzz_1e21_V_per_m2": null}, "Pt": {"Vzz_1e21_V_per_m2": null}, "O1": {"Vzz_1e21_V_per_m2": -0.37, "asymmetry": 0.0, "Vzz_axis": "along c", "isotope": "17O", "quadrupole_coupling_size_MHz": 0.227, "highest_NQR_line_MHz": 0.068}, "O2": {"Vzz_1e21_V_per_m2": 8.14, "asymmetry": 0.02, "Vzz_axis": "towards a neighbouring Pt", "isotope": "17O", "quadrupole_coupling_size_MHz": 5.04, "highest_NQR_line_MHz": 1.51}}}, "ground_state": {"method": "r²SCAN", "program": "our DFT code", "energy_above_hull_meV_per_atom": 0, "magnetic_order_without_4f_moments": "none"}, "notes_on_the_results": {"notes": ["In 10²¹ V/m², Vzz comes out as +9.22 (asymmetry 0.09) at Nd. That isn't given as a value, since the 4f electrons are frozen as a round shell, which leaves out their own gradient.", "In 10²¹ V/m², Vzz comes out as +16.7 (asymmetry 0.47) at Pt. That isn't given as a value, since it's what is left of large parts that cancel, on which our codes have disagreed.", "By Löwdin's projections, O1's p orbital along the axis of Vzz holds 1.70 electrons, and the two across it 1.66 each on average; O2's p orbital along the axis of Vzz holds 1.53 electrons, and the two across it 1.73 each on average. These counts move charge from anions to cations, so they compare only between sites with like neighbours, and to about 0.03 electron. In our tests an imbalance of under 0.2 electron followed the gradient poorly.", "The remaining notes are on the crystal's structure and ground state.", "The crystal's relaxation began in space group P-4b2 with 18 atoms in the primitive cell, and ended within 0.03 Å of the higher symmetry of space group P4/mbm.", "The ground state's band edges weren't searched for again with spin–orbit coupling, so its gap with that may be too wide."]}, "run_times": {"this_property": ["Our DFT code, r²SCAN single point with electric field gradients (18 atoms, 128 k-points): 25 s on 4 vCPUs (AMD EPYC).", "Our DFT code, r²SCAN single point (18 atoms, 128 k-points): 40 s on 4 vCPUs (AMD EPYC).", "Together these used 4.3 vCPU-minutes."]}}